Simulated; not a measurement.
{"formula": "ScZr4Cu", "space_group": "P4/mmm", "property": "plasma frequency and Fermi velocity", "method": {"name": "r²SCAN", "program": "The DFT code and BoltzTraP2 26.3.1", "known_error": "In our tests on 28 metals, its plasma frequencies missed the measured ones by 13% in the median and were mostly too high, most of all in the magnets Fe and FeSn, at 1.7 and 2.6 times the measured."}, "notes": ["BoltzTraP2 interpolated the bands from 3720 irreducible k-points. The sums over the Fermi surface are at 300 K, without spin–orbit coupling. The plasma frequency is Drude's, unscreened. All electrons are taken to have one mean free path λ, which isn't calculated. Correlations that make electrons heavier are left out.", "These are the figures of the magnetic order that is given, and can change much with that order."], "caution": "The crystal's structure or ground state is in some doubt; see the notes after the results.", "values": {"plasma_frequency_eV": 2.89, "rms_fermi_velocity_1e5_m_per_s": 2.68, "resistivity_times_mean_free_path_1e-16_ohm_m2": 17.3, "lowest_plasma_frequency_eV": 1.69, "highest_plasma_frequency_eV": 3.34, "resistivity_times_mean_free_path_along_best_axis_1e-16_ohm_m2": 13.0, "resistivity_times_mean_free_path_along_worst_axis_1e-16_ohm_m2": 50.5}, "structure": {"cell": {"a": 3.209, "c": 12.583}, "sites": [["Sc", "1a", 0, 0, 0], ["Zr", "2g", 0, 0, 0.364], ["Zr", "2h", 0.5, 0.5, 0.1901], ["Cu", "1d", 0.5, 0.5, 0.5]], "relaxed_in": "r²SCAN", "starting_structure": "a calculated one from the Alexandria database"}, "ground_state": {"method": "r²SCAN", "program": "dft", "energy_above_hull_meV_per_atom": 67, "magnetic_order": "antiferromagnetic", "kind_of_order_is_decided_in_this_method": false}, "notes_on_the_results": {"notes": ["The plasma frequency is 3.34 eV in the ab plane and 1.69 along c, with a root mean square of 2.89. On their own k-mesh, these sums have 0.96 states per eV and atom at the Fermi level.", "The resistivity times λ is 13.0 × 10⁻¹⁶ Ω m² in the ab plane and 50.5 along c, with a harmonic mean of 17.3.", "The remaining notes are on the crystal's structure and ground state.", "The magnetic order is undecided, since the lowest states are too close to rank with confidence. DFT often gives a metal weak moments that the real one lacks, so this one's may not be real."]}, "run_times": {"this_property": ["r²SCAN single point with band energies, 20 runs (12 atoms, 338 k-points, spin-polarised): from 23 s (bands at 102 k-points) to 1.9 min (bands at 462 k-points) on 16 vCPUs, summing to 19 min.", "BoltzTraP2, band interpolation and Boltzmann transport, 5 runs (12 atoms, 28 bands): from 5 s (49 irreducible k-points) to 23 s (1,386 irreducible k-points) on 4 vCPUs (AMD EPYC), summing to 51 s.", "BoltzTraP2, band interpolation and Boltzmann transport (12 atoms, 28 bands, 3,720 irreducible k-points): 81 s on 32 vCPUs (AMD EPYC).", "Together these used 5.8 vCPU-hours."]}}